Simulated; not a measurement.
{"series": "Knocking atoms off a rearranged form of amorphous Al₂O₃ with F, along the normal", "what_changes": "the kicked atoms", "about": "These values are gathered from the members' own records, and the series may have further members that aren't given here. A pair of members is compared in the methods that have both. The methods disagree on it if two put it in opposite orders, each by more than any stated margin, and it's otherwise too close to tell if one is within that margin. Signs are counted likewise. A percentage is null where the mean size is within the margin. Agreement between methods doesn't show that they're right.", "quantities": [{"quantity": "the least kick that takes it off, in eV", "methods_and_checks": ["Molecular dynamics in r²SCAN in VASP, on few k-points, with each threshold found to within 3%. Where surfaces are compared, each has one site, chosen for its few bonds to the host, and beside a foreign atom if any is. It needn't be the easiest site. A group's atoms all get the same velocity, and the threshold for a recoil of just one of them could be quite different. A sample was searched again in other functionals. Three thresholds in r²SCAN were checked against electron-beam damage. A threshold's largest part is the energy to free an atom, which was checked by 24 elements' cohesive energies, without zero-point or spin–orbit terms. In r²SCAN those are a mean of 0.36 eV (6%) off, and the differences between elements 0.51 eV (25%), of which 94% have the right sign. The three thresholds meet the marks that were set beforehand, and those differences miss theirs, of 20%. Neither check has a surface of this sort, so it's unchecked."], "members": [{"member": "Al from atom 78, with 4 bonds to F and O", "note": "Its own record lists doubts.", "r²SCAN": 20.2}, {"member": "AlF from atom 78, with 4 bonds to Al and O", "note": "AlFO leaves. After a weaker kick it comes back while moving fast sideways, and might then bounce off.", "r²SCAN": 19.9}, {"member": "AlF from atom 80, with 3 bonds to O", "note": "Its own record lists doubts.", "r²SCAN": 17.8}, {"member": "AlF from atom 90, with 6 bonds to Al, F and O", "note": "AlF₂ leaves. Its own record lists doubts.", "r²SCAN": 20.5}, {"member": "AlF₂ from atom 90, with 6 bonds to Al and O", "note": "Its own record lists doubts.", "r²SCAN": 22.0}, {"member": "F from atom 95, with 2 bonds to Al", "r²SCAN": 9.12}, {"member": "F from atom 97, with 1 bond to Al", "r²SCAN": 8.35}, {"member": "O from atom 93, with 3 bonds to Al", "r²SCAN": 12.4}, {"member": "O from atom 94, with 2 bonds to Al", "r²SCAN": 10.7}]}, {"quantity": "the frozen removal energy, in eV", "methods_and_checks": ["In VASP, on few k-points. The energy to take the kicked atoms far away with every atom frozen, theirs and the slab's, as single points on the r²SCAN structure. The slab and the free atoms are each neutral, and each the lowest that a few starting spins led to. The other methods start from r²SCAN's electronic states, and only rVV10 has long-range dispersion. Nothing relaxes, so it's more than a desorption energy. It can't be measured."], "members": [{"member": "Al from atom 78, with 4 bonds to F and O", "note": "Its own record lists doubts.", "r²SCAN": 17.13, "r²SCAN+rVV10": 17.29, "PBEsol": 17.05, "RPBE": 15.42, "HSE06": 16.94}, {"member": "AlF from atom 78, with 4 bonds to Al and O", "r²SCAN": 13.23, "r²SCAN+rVV10": 13.47, "PBEsol": 12.79, "RPBE": 11.25, "HSE06": 12.93}, {"member": "AlF from atom 80, with 3 bonds to O", "note": "Its own record lists doubts.", "r²SCAN": 10.83, "r²SCAN+rVV10": 10.99, "PBEsol": 10.53, "RPBE": 9.38, "HSE06": 10.72}, {"member": "AlF from atom 90, with 6 bonds to Al, F and O", "note": "Its own record lists doubts.", "r²SCAN": 13.43, "r²SCAN+rVV10": 13.66, "PBEsol": 12.74, "RPBE": 11.12, "HSE06": 13.35}, {"member": "AlF₂ from atom 90, with 6 bonds to Al and O", "note": "Its own record lists doubts.", "r²SCAN": 13.09, "r²SCAN+rVV10": 13.39, "PBEsol": 12.38, "RPBE": 10.66, "HSE06": 13.0}, {"member": "F from atom 95, with 2 bonds to Al", "r²SCAN": 7.66, "r²SCAN+rVV10": 7.72, "PBEsol": 7.79, "RPBE": 7.07, "HSE06": 7.42}, {"member": "F from atom 97, with 1 bond to Al", "r²SCAN": 7.04, "r²SCAN+rVV10": 7.06, "PBEsol": 7.25, "RPBE": 6.77, "HSE06": 6.87}, {"member": "O from atom 93, with 3 bonds to Al", "r²SCAN": 10.0, "r²SCAN+rVV10": 10.06, "PBEsol": 10.06, "RPBE": 9.15, "HSE06": 9.61}, {"member": "O from atom 94, with 2 bonds to Al", "r²SCAN": 9.2, "r²SCAN+rVV10": 9.25, "PBEsol": 9.31, "RPBE": 8.52, "HSE06": 8.83}], "agreement": {"margin": 0.1, "all methods": {"on_each_member's_sign": {"agree": 9, "disagree": 0}, "on_each_pair's_order": {"agree": 34, "disagree": 1, "too_close_to_tell": 1}}, "r²SCAN+rVV10 against r²SCAN": {"on_each_member's_sign": {"agree": 9, "disagree": 0}, "on_each_pair's_order": {"agree": 35, "disagree": 0, "too_close_to_tell": 1}, "mean_difference": 0.142, "mean_absolute_difference_as_percent_of_the_mean_size": 1.3, "mean_absolute_difference_in_changes_between_members_as_percent_of_their_mean_size": 3.1}, "PBEsol against r²SCAN": {"on_each_member's_sign": {"agree": 9, "disagree": 0}, "on_each_pair's_order": {"agree": 35, "disagree": 0, "too_close_to_tell": 1}, "mean_difference": -0.19, "mean_absolute_difference_as_percent_of_the_mean_size": 2.7, "mean_absolute_difference_in_changes_between_members_as_percent_of_their_mean_size": 11.0}, "RPBE against r²SCAN": {"on_each_member's_sign": {"agree": 9, "disagree": 0}, "on_each_pair's_order": {"agree": 35, "disagree": 1}, "mean_difference": -1.36, "mean_absolute_difference_as_percent_of_the_mean_size": 12.1, "mean_absolute_difference_in_changes_between_members_as_percent_of_their_mean_size": 25.1}, "HSE06 against r²SCAN": {"on_each_member's_sign": {"agree": 9, "disagree": 0}, "on_each_pair's_order": {"agree": 35, "disagree": 0, "too_close_to_tell": 1}, "mean_difference": -0.216, "mean_absolute_difference_as_percent_of_the_mean_size": 1.9, "mean_absolute_difference_in_changes_between_members_as_percent_of_their_mean_size": 3.7}}}]}